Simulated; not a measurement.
{"formula": "Y6CO2N2", "space_group": "C2/m", "property": "orbital make-up of the electronic states", "method": {"name": "r²SCAN, with Löwdin's projections of the states", "program": "our DFT code", "known_error": "In our tests on 61 crystals, our DFT code and VASP agreed within 0.05 eV on a centre and 1 point on a share nine times in ten, but another choice of orbitals often changes a share by 10 to 60% of itself, and typically moves a centre by 0.1 eV, or by 0.3 for an early metal's d and 0.7 for a metal's p."}, "notes": ["Our DFT code projects the states on free atoms' orbitals, made orthogonal by Löwdin's method, and our own script averages over energy, so counts and shares are approximate.", "A shell's centre is the mean energy of the middle 80% of its filled states, over all its element's atoms, and its marks are the means around their 10% and 90% points. Its count includes its share of the bonds, so a formally empty shell has one too.", "What a shell has below the lowest energy that is counted, as in the 2s bands of N, O and F, is left out, so its count can be short.", "Energies are from the Fermi level, and states are counted down to −12 eV. A shell may have gaps between its marks, so its centre is a mean and needn't be a level. Weight in a distant band can pull a mark far out, and the centre too.", "Densities of states are of both spins, and are converged to about 5%, except beside narrow peaks and in dips. Those at the Fermi level are averaged over about 0.1 eV, so beside a steep edge they take in its tail.", "The rest of the states lies in shells that aren't named, such as most elements' outer s, or in no orbital, as between the atoms. Most metals' empty p shells aren't projected on, so their neighbours' counts and shares take in part of that weight.", "The d shell of Y is wide enough to take in part of the neighbours' states, so its weight in the filled states and at the Fermi level can be too high."], "values": {"filled_shells": {"Y 4d": {"electrons_per_atom": 1.7, "centre_eV": -3.07, "lower_mark_eV": -6.5, "upper_mark_eV": -0.5}, "C 2p": {"electrons_per_atom": 3.3, "centre_eV": -2.31, "lower_mark_eV": -3.3, "upper_mark_eV": -1.7}, "O 2p": {"electrons_per_atom": 4.9, "centre_eV": -5.92, "lower_mark_eV": -6.3, "upper_mark_eV": -5.0}, "N 2p": {"electrons_per_atom": 4.1, "centre_eV": -3.75, "lower_mark_eV": -4.3, "upper_mark_eV": -2.9}}, "states_at_the_fermi_level_per_eV_per_atom": 0.25, "mean_states_per_eV_per_atom_in_ranges_from_the_fermi_level": {"−1.5 to 0 eV": 0.24, "−0.3 to 0 eV": 0.25, "0 to 0.3 eV": 0.27, "0 to 1.5 eV": 0.37}, "shares_at_the_fermi_level_percent": {"Y 4d": 88, "N 2p": 4, "O 2p": 2, "C 2p": 2, "the rest": 4}, "states_at_the_fermi_level_per_eV_per_atom_of_its_element": {"Y 4d": 0.4, "C 2p": 0.055, "O 2p": 0.029, "N 2p": 0.05}}, "structure": {"cell": {"a": 6.027, "b": 10.455, "c": 6.036, "beta": 109.6}, "sites": [["Y", "4i", 0.2377, 0, 0.7536], ["Y", "8j", 0.2389, 0.1723, 0.2504], ["C", "2a", 0, 0, 0], ["O", "4g", 0, 0.3307, 0], ["N", "4h", 0, 0.1658, 0.5]], "relaxed_in": "r²SCAN", "starting_structure": "a calculated one from the Alexandria database"}, "ground_state": {"method": "r²SCAN", "program": "our DFT code", "energy_above_hull_meV_per_atom": 44, "magnetic_order": "none"}, "notes_on_the_results": {"notes": ["Within 1.5 eV of the Fermi level the density of states, per eV and atom and averaged over about 0.1 eV, is highest (0.51) at −0.90 eV. It stays above half of that from −1.18 to −0.73 eV. Within 1.5 eV of the Fermi level it is lowest (0.011) at the lower end of that range."]}, "run_times": {"this_property": ["Our DFT code, r²SCAN single point with density of states (11 atoms, 294 k-points, 2,028-point k-mesh for the density of states): 37 s on 16 vCPUs (AMD EPYC)."]}}